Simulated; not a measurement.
{"film": "amorphous Ga–Zn oxide (Ga:Zn = 5:1)", "defect": "an oxygen vacancy", "series": "Oxygen vacancies in amorphous Ga–Zn oxide (Ga:Zn = 5:1), from site to site", "method": "Plane-wave PAW DFT in our DFT code, at the one k-point (¼, ¼, ¼) and at the film's own fixed lattice. r²SCAN found the structures, with the middle of a smooth cutoff at 330 eV in the searches and then at 540 eV. HSE06, DD-PBE0 and HISS are single points at those structures, at 510 eV. DD-PBE0 has 1/ε∞ = 0.309 of exact exchange, by the film's calculated ε∞, and HISS is a double range-separated hybrid. An even number of electrons was relaxed without spin, and then tested for a lower magnetic state in r²SCAN, but in the hybrids only at saddles with a narrow gap. \"HSE06, relaxed\" is no single point, but has each structure converged again in HSE06. At each charge DFT relaxed starting structures about the site, and for a full shell that stayed there a learned potential proposed more. The lowest form at the site was taken, which needn't be the lowest in the cell. Where hops were searched, it then settled, step by step, into any lower minimum that it reaches with its electrons kept, either over less than 0.2 eV or, if that minimum is no hop away, by a way no higher than its lowest hop. Values are for the settled form unless they say otherwise. A vacancy lies at that O site of the perfect film which is left over when all O are matched to those by the least movement, so it can move while trapped electrons stay on some of the same metals. An ionised one often settles at another site, and its main level then includes that move. Annealing, which wasn't done, would let an ionised one find lower sites and the glass close up further about it, and so raise its levels. A formation energy has the Fermi level at the conduction edge, counts O from ½O₂ and H from ½H₂ at rest, and has Kumagai and Oba's correction for a charge's images. A level (q/q′) is the Fermi level at which those charges tie. Levels are counted from the same method's conduction edge in the perfect cell, with its atoms at rest, so a negative one is in the gap and a positive one in the band. That edge is at Γ, from a 2×2×2 mesh. Electrons that spread over more than a quarter of the atoms are the band's, and give no value. Atoms' shares and charges, lengths and harmonic wavenumbers are r²SCAN's. A free energy adds the ideal gas and three modes for each atom that comes or goes, and no other change in the film's vibrations or edges. To see whether the glass itself had relaxed, each full shell's form was undone, with any missing O put back in the best of up to 25 holes. A form one hop away wasn't, and may include such a gain. It's the end of one of the lowest few hops, and others may end lower. In, Ga and Zn count as bonded to O within 2.65, 2.35 and 2.5 Å, and to H within 2.45, 2.2 and 2.25. A bond to O is broken or made if it passes that by 0.15 Å on both sides. Coordinates are in Å from the O, the vacant site, the H or the middle of two H.", "film's_making": "The film is modelled by 8 cubic, periodic and stoichiometric cells of 174 atoms, with no surface and no hydrogen of their own. A learned potential cooled each from a melt, at 10 K/ps from 1,900 to 700 K, at no pressure. r²SCAN relaxed the cells to zero pressure, though a cube keeps a shear stress of about 1 GPa, and aged them: it put a vacancy (neutral, and +2) or a proton at each O, or a hydride beside each metal atom, relaxed, undid that and relaxed again, and kept any form that was over 0.04 eV lower with no O–O or metal–metal bond. A wider search can still find lower ones. A sputtered or ALD film isn't made so, and its structure may differ.", "known_errors": "At 34 sites r²SCAN's search was repeated with twice the effort and another seed. Of their 60 forms, 49 kept their energy within 0.05 eV. Seven came out lower, by up to 0.4 eV (about 30% of r²SCAN's gap), and four higher, by up to 0.75. Forms in five compositions were relaxed again in cells eight times as large, in r²SCAN at the lower cutoff and with no new search. Some bare vacancies then gave their electrons to the band, and fell by 0.4 to 1.5 eV (30% of r²SCAN's gap or more), so the small cell can hold forms that a film wouldn't. They were all three neutral ones whose filled level lay within 0.3 eV of the conduction edge, three of 13 from there to 0.7, and seven of nine at +1 within 0.6, but none of 13 deeper forms. With electrons kept at the defect, 39 levels moved by 0.05 eV (root mean square; 4% of that gap), and 81 formation energies by 0.06, but 20 others, in which more than five atoms move over 0.5 Å, by 0.18 (15%). At the same structures, 16 r²SCAN levels differed in VASP by 0.04 eV, and 40 formation energies by 0.07 (root mean squares; 3 and 5% of the gap). From each method's conduction edge, 29 levels lay on average 0.57 eV higher in r²SCAN than in the RPA with G₀W₀'s edge, and 0.40 higher in HSE06 (19 and 14% of G₀W₀'s gap). DD-PBE0's and HISS's differed from the RPA's by 2 and 5% of it (root mean squares), though their gaps are 17% wider. Where the ionised vacancy barely stays at its site, how far it settles depends on the search. ", "lab_check": "We found no measured thermodynamic level or formation energy of this defect in an amorphous film, so those and their trends with composition are unchecked. In crystalline ZnO, each method makes the vacancy deep, with no stable +1 charge, as is observed. Its filled level's depth there was 32% (1.0 eV) less than its absorption peak's energy in HSE06, which misses our bar of 0.8 eV, and 9 to 11% less in DD-PBE0 and HISS. With no bar set, 53 neutral vacancies' filled levels in amorphous InGaZnO₄ were compared with the mean optical depths of states in two sorts of transistor, which were put down to vacancies only by comparison with DFT. On average HSE06's were 17 and 31% too shallow, DD-PBE0's 36 and 13% too deep, and HISS's within 15%. HSE06's gap of amorphous InGaZnO₄ is 21% under measured ones, and DD-PBE0's and HISS's are 8 to 9% over.", "cell": {"atoms": "Ga60 Zn12 O102", "side_Å": 12.83, "film's_density_g/cm³": 5.2}, "site": "cell 3, site 147 (Ga3Zn), an O that was chosen at random, apart from its cell's others", "that_O_in_the_perfect_film": {"its_metals_(and_how_many_O_each_has)": "Ga at 1.89 Å (4 O), Ga at 1.90 Å (5 O), Ga at 1.93 Å (5 O), Zn at 2.41 Å (6 O)", "Bader_charge_e": -1.32, "electron's_potential_energy_over_the_mean_at_O_eV": -0.29, "atoms_within_3.5_Å_xyz": "O 0.00 0.00 0.00; Ga -1.19 1.19 0.87; Ga 0.38 -1.32 1.32; Ga 1.19 1.22 -0.90; Zn -1.86 -1.04 -1.12; O -2.59 -0.03 0.52; O 1.83 1.87 0.81; O -1.16 -2.42 0.71; O -0.88 2.63 -0.21; O 0.18 1.33 -2.54; O 1.70 -0.42 2.34; O -0.95 -0.97 2.74; O 2.63 0.16 -1.56; O 1.93 -2.39 0.87; O -1.16 1.65 2.64; O -2.58 0.54 -2.19; O -1.17 -1.77 -2.77"}, "cell's_gap_eV": {"r²SCAN": 2.12, "HSE06": 3.35, "DD-PBE0": 4.66, "HISS": 4.3, "HSE06, relaxed": 3.4}, "calculated_static_permittivity_in_the_correction": 11.0, "charges": [{"charge": "+2", "starting_structures": "30, of which 3 went to another place or bonding", "has_settled_at_another_O_site": {"its_metals_(and_how_many_O_each_has)": "Ga at 1.82 Å (4 O), Zn at 1.99 Å (5 O), Zn at 2.04 Å (6 O), Ga at 2.29 Å (5 O)", "Bader_charge_e": -1.3, "electron's_potential_energy_over_the_mean_at_O_eV": 0.5}, "from_the_chosen_site_Å": 3.43, "film's_change": {"furthest_move": "O by 3.29 Å", "move_over_0.5_Å": "4 O, 1 Zn and 1 Ga", "bonds_broken": "5 Ga–O and 1 Zn–O", "bonds_made": "6 Ga–O and 1 Zn–O"}, "atoms_within_3.5_Å_xyz": "Ga 1.35 1.69 -0.65; Zn 0.62 -1.91 1.10; O 0.71 0.77 -2.14; O 0.92 2.02 1.09; O -0.12 -0.53 2.41; Ga 1.08 -1.08 -2.06; O -1.29 -2.31 0.35; O 1.48 -2.14 -0.59; Zn -2.66 -0.77 0.32; Ga 1.19 0.81 2.46; O -2.76 1.03 -0.73; O 2.91 0.72 -0.48; O -0.45 -1.76 -2.67; O 2.58 -0.40 2.04", "formation_energy_eV": {"r²SCAN": 4.38, "HSE06": 4.7, "DD-PBE0": 5.86, "HISS": 5.7, "HSE06, relaxed": 4.76}, "of_which_the_images'_correction_in_r²SCAN_eV": 0.51, "a_lower_form_one_hop_away": {"hop": "the vacancy moves", "barrier_in_r²SCAN_eV": 0.92, "formation_energy_eV": {"r²SCAN": 4.07, "HSE06": 4.33, "DD-PBE0": 5.45, "HISS": 5.29, "HSE06, relaxed": 4.39}}, "formation_energy_at_the_chosen_site,_before_it_settles_eV": {"r²SCAN": 5.95, "HSE06": 6.31, "DD-PBE0": 7.49, "HISS": 7.36, "HSE06, relaxed": 6.38}}, {"charge": "+1", "starting_structures": "5, of which 1 gave electrons to the conduction band", "trapped_electrons": {"of_the_highest_filled_level": "Ga with 3 O has 27% (and gains 0.48 e), Ga with 4 O has 12% (and gains 0.21 e)", "closest_of_those_metals": "Ga–Ga at 2.83 Å, against 2.99 in the perfect film"}, "film's_change": {"furthest_move": "O by 0.45 Å", "bonds_made": "1 Ga–O"}, "trapped_electrons'_Kohn–Sham_level_eV": {"r²SCAN": -1.59, "HSE06": -2.3, "DD-PBE0": -3.48, "HISS": -2.99, "HSE06, relaxed": -2.24}, "formation_energy_eV": {"r²SCAN": 5.64, "HSE06": 5.76, "DD-PBE0": 6.38, "HISS": 6.44, "HSE06, relaxed": 5.8}, "of_which_the_images'_correction_in_r²SCAN_eV": 0.13}, {"charge": "0", "starting_structures": "35, of which 1 gave electrons to the conduction band", "trapped_electrons": {"of_the_highest_filled_level": "Ga with 3 O has 21% (and gains 0.69 e), Ga with 4 O has 17% (and gains 0.49 e)", "closest_of_those_metals": "Ga–Ga at 2.46 Å, against 2.99 in the perfect film"}, "film's_change": {"furthest_move": "Ga by 0.45 Å", "bonds_made": "1 Ga–O"}, "atoms_within_3.5_Å_xyz": "Ga -0.86 0.90 0.95; Ga 0.38 -1.20 1.30; Ga 1.12 1.48 -0.88; O -2.46 -0.10 0.49; O -0.59 2.44 -0.13; Zn -2.14 -0.98 -1.30; O -1.10 -2.43 0.77; O 0.08 1.26 -2.50; O 1.95 1.86 0.85; O 2.50 0.24 -1.51; O 1.75 -0.45 2.48; O 1.92 -2.31 0.85; O -0.95 -1.04 2.85; O -1.15 1.58 2.66; O -1.17 -1.65 -2.83", "trapped_electrons'_Kohn–Sham_level_eV": {"r²SCAN": -1.57, "HSE06": -2.3, "DD-PBE0": -3.46, "HISS": -2.95, "HSE06, relaxed": -2.31}, "formation_energy_eV": {"r²SCAN": 4.51, "HSE06": 4.31, "DD-PBE0": 4.4, "HISS": 4.64, "HSE06, relaxed": 4.31}}], "level_(+2/0)_from_the_conduction_edge_eV": {"r²SCAN": 0.06, "HSE06": -0.2, "DD-PBE0": -0.73}, "that_level_with_the_lower_forms_one_hop_away_eV": {"HSE06": -0.01, "HSE06, relaxed": -0.04}, "stable_charge_at_the_conduction_edge,_before_any_hop": {"r²SCAN": "+2", "HSE06": "0", "DD-PBE0": "0", "HISS": "0", "HSE06, relaxed": "0"}, "those_methods_agree_on_it": false, "levels_with_every_charge_at_the_chosen_site_eV": {"(+2/0)": {"r²SCAN": -0.72, "HSE06": -1.0, "DD-PBE0": -1.55, "HISS": -1.36, "HSE06, relaxed": -1.03}, "(+2/+1)": {"r²SCAN": -0.3, "HSE06": -0.55, "DD-PBE0": -1.11, "HISS": -0.92, "HSE06, relaxed": -0.58}, "(+1/0)": {"r²SCAN": -1.13, "HSE06": -1.45, "DD-PBE0": -1.98, "HISS": -1.8, "HSE06, relaxed": -1.48}}, "correlation_energy_U_there,_the_second_electron's_level_less_the_first's_eV": {"r²SCAN": -0.83, "HSE06": -0.9, "DD-PBE0": -0.87, "HISS": -0.88, "HSE06, relaxed": -0.9}, "notes": ["At charge +2, it settled further once its search was pooled with another in this cell.", "At charge +2, the film doesn't go back once the defect is undone, but in r²SCAN stays 0.44 eV over where it began.", "At charge +1, the program warns of unconfirmed_state in HSE06, DD-PBE0 and HISS."], "note_on_the_runs": "A run of rough relaxations has up to four, with the time of all and the steps of the longest.", "run_times": ["rough r²SCAN relaxations of a search, in our DFT code, 33 runs (173 to 174 atoms): 55 to 1,807 s each on 4 vCPUs (AMD EPYC, AMD EPYC 9755, Intel Xeon).", "relaxations with a learned potential, and not DFT, 2 runs (173 atoms): 4 to 7 s each on one shared H100.", "rough r²SCAN relaxations of a search, in our DFT code (174 atoms): 93 s on 8 vCPUs (Intel Xeon).", "r²SCAN relaxation and single point, in our DFT code, 3 runs (173 to 174 atoms): 336 to 400 s each on 8 vCPUs (AMD EPYC 9755, Intel Xeon).", "single points in HSE06, DD-PBE0, HISS, with the search for lower states, in our DFT code, 5 runs (173 to 174 atoms): 42 to 169 s each on one H100.", "HSE06 relaxation and single point, in our DFT code, 5 runs (173 to 174 atoms): 20 to 76 s each on one H100.", "r²SCAN relaxation and single point, in our DFT code, 3 runs (173 atoms): 11 to 21 s each on one H100.", "rough r²SCAN relaxations of a search, in our DFT code, 5 runs (173 atoms): 10 to 16 s each on one H100.", "the molecule O₂ in each method, in our DFT code (2 atoms): 44 s on one H200.", "r²SCAN force constants by finite differences, in our DFT code (174 atoms): 487 s on 8 vCPUs (AMD EPYC 9755).", "single points in r²SCAN, HSE06, DD-PBE0, HISS, with the search for lower states, in our DFT code (174 atoms): 124 s on one H100.", "single points in HSE06, with the search for lower states, in our DFT code (174 atoms): 39 s on one H100."]}